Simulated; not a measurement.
{"material": "amorphous B₇₈N₂₂ at 2.094 g/cm³", "nominal_atomic_percent": {"B": 78.0, "N": 22.0}, "how_its_cells_were_made": "Learned potentials (NEPs) cooled 6 melts of about 100 atoms (starting temperature 3100 to 3300 K) at 6.8 to 28 K/ps, at the stated density. Of several coolings of each, the amorphous one of lowest energy was annealed by the learned potential PET-MAD. The amorphous ones were 5 from NEP89. VASP, in r²SCAN+rVV10 without spin, then relaxed each glass's atoms at 0 K. Springs hindered gas molecules from forming while it was hot. The density is an input. So fast a quench leaves far more dangling bonds than a real film has, and the composition may really crystallise or unmix.", "caution": "Some of these results are doubtful; see the notes after them.", "remarks": ["Some of these results are doubtful; see the notes after them."], "cell": "Number 3 of 5. One cell's values scatter about the glass's.", "atoms_in_the_cell": {"B": 78, "N": 22}, "structure": {"method": "A learned potential's quench, last relaxed in r²SCAN+rVV10 by our DFT code.", "cubic_cell_side_angstrom": 9.701, "positions_angstrom": {"B": [[9.62, 5.27, 0.2], [4.02, 6.73, 5.42], [1.86, 1.48, 1.67], [2.05, 5.35, 1.54], [3.6, 1.87, 2.04], [9.29, 9.66, 2.91], [0.02, 1.2, 4.19], [8.05, 5.24, 4.66], [4.31, 3.09, 7.56], [8.66, 0.89, 1.41], [7.6, 5.43, 8.47], [5.67, 8.11, 8.88], [7.55, 0.29, 0.26], [4.1, 6.47, 0.54], [1.81, 3.92, 6.32], [4.17, 9.6, 3.01], [9.53, 6.65, 7.85], [1.42, 0.22, 8.33], [6.66, 1.85, 5.93], [9.08, 2.06, 7.38], [2.94, 2.02, 4.8], [7.98, 9.53, 8.27], [0.36, 1.95, 0.75], [6.56, 0.9, 8.65], [2.21, 1.62, 7.84], [6.0, 3.63, 7.76], [7.08, 8.35, 0.18], [2.49, 9.16, 3.67], [5.18, 2.79, 6.15], [9.51, 0.41, 7.68], [1.56, 2.11, 3.79], [3.2, 0.33, 8.73], [0.63, 0.29, 1.51], [5.66, 2.48, 4.34], [4.26, 3.13, 4.72], [0.53, 3.44, 1.83], [4.6, 0.17, 1.44], [5.82, 9.61, 0.3], [6.08, 6.22, 4.25], [6.9, 1.18, 4.29], [6.17, 6.67, 1.89], [1.96, 1.94, 6.21], [4.15, 2.6, 0.69], [1.81, 4.6, 3.83], [3.25, 1.05, 0.64], [6.06, 5.76, 6.57], [0.5, 5.85, 5.46], [0.58, 1.78, 8.7], [3.63, 2.04, 8.78], [3.43, 3.12, 6.12], [7.35, 2.31, 7.43], [1.95, 6.38, 9.06], [1.6, 0.25, 6.57], [1.28, 0.51, 3.12], [7.81, 7.48, 2.56], [0.02, 7.42, 4.03], [2.54, 9.02, 5.48], [3.97, 6.01, 2.97], [3.77, 0.25, 4.65], [7.83, 3.44, 0.35], [5.41, 0.39, 4.13], [0.25, 1.41, 5.95], [4.1, 6.72, 7.86], [5.97, 0.29, 5.75], [4.16, 1.76, 3.69], [4.98, 9.65, 8.45], [1.73, 7.86, 4.33], [7.34, 7.92, 8.17], [8.34, 1.51, 3.14], [8.65, 2.66, 1.66], [1.75, 0.15, 0.3], [7.25, 2.82, 4.29], [9.18, 3.11, 3.44], [0.86, 2.88, 7.19], [1.97, 6.95, 6.72], [6.3, 9.34, 7.33], [6.74, 2.64, 8.95], [4.96, 3.05, 9.07]], "N": [[2.68, 7.38, 5.5], [1.02, 3.43, 3.3], [8.22, 3.85, 4.29], [4.62, 6.32, 4.21], [8.87, 8.24, 3.18], [2.66, 5.29, 2.88], [4.78, 6.97, 9.08], [0.76, 4.74, 1.24], [2.72, 6.06, 0.51], [6.79, 5.71, 5.35], [6.87, 6.49, 3.12], [1.55, 4.85, 5.26], [2.67, 6.75, 7.89], [8.3, 4.73, 9.54], [8.07, 6.74, 7.96], [0.52, 6.28, 9.05], [0.57, 6.69, 6.64], [9.21, 6.11, 4.46], [7.25, 7.41, 1.22], [6.5, 4.98, 7.71], [4.78, 6.48, 6.62], [4.77, 6.33, 1.78]]}}, "density": {"method": "It's an input.", "g_per_cm3": 2.09}, "pressure": {"method": "The static pressure at that density, in r²SCAN+rVV10 by our DFT code.", "known_error": "It was within 1.5 GPa of VASP's in 19 films. It depends on the quench, and isn't a prediction of a deposited film's stress.", "gpa": -1.0}, "thermal_conductivity": {"method": "Calculated by the harmonic theory of Allen and Feldman, in r²SCAN+rVV10 without spin, by our plane-wave PAW DFT code. That relaxed the cell's atoms again at its volume, to 0.003 eV/Å, and found its force constants by perturbation theory, at 500 eV and the k-point (¼, ¼, ¼). They were interpolated to 4×4×4 wavevectors. The long-ranged forces of the Born charges are left out in this cell, where the filled and empty levels at that k-point, which may be a defect's, lie within 0.5 eV, and the levels there are smeared by 0.05 eV. A mode's diffusivity sums its couplings to the others by the heat flux, and we gave that sum's delta function a Gaussian's standard deviation of 2.2 meV, which is four spacings of the lower half of the modes. The modes have Bose–Einstein statistics, and the structure is frozen at every temperature. Anharmonicity, the long free paths of sound waves, any electrons' heat and a film's interfaces are left out.", "known_error": "It failed its check, and can read far too low. For 17 films of silicon nitride, silicon and carbon at room temperature, it gave a median 0.7 of the measured value, and 0.4 to 1.0 for eight in ten. It told them apart no better than one constant does. Hydrogenated silicon came out at a third of the measured value, and a bulk diamond-like carbon at under a tenth. Three carbon films read 0.8 to 1.5 at room temperature, and 0.4 to 0.9 at 100 K.", "cautions": ["Some of these results are doubtful; see the notes after them."], "at_300_k_w_per_m_k": 1.41, "along_x_y_and_z_at_300_k_w_per_m_k": [1.68, 0.865, 1.68], "by_temperature_w_per_m_k": {"100 K": 0.4, "150 K": 0.695, "200 K": 0.975, "250 K": 1.22, "300 K": 1.41, "400 K": 1.69, "500 K": 1.87, "600 K": 1.98}, "notes_on_the_results": {"cautions": ["In this cell, halving or doubling the Gaussian changes the value at 100 K by 16%."]}}, "notes_on_the_results": {"caution": ["Some or all of this glass's cells have partly unmixed, into domains about as wide as a cell. So the values can depend on the cell's size, and needn't be a uniform glass's."], "remarks": ["1 of the 6 melts ended with crystallites or stacked layers, and is left out."]}, "run_times": ["r²SCAN+rVV10 relaxation, perturbation theory and Allen–Feldman sums in our DFT code (100 atoms): 331 s on 16 vCPUs (AMD EPYC)."]}